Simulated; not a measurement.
{"formula": "Ti5Zn", "space_group": "Cmmm", "property": "magnetic ground state among collinear orders", "method": {"name": "r²SCAN", "program": "dft", "known_error": "On metals with no moment on V to Ni or in an f shell in our tests, it told rightly whether a magnet has a net moment or is an antiferromagnet in 4 of 7, gave moments to 7 of 18 that have no magnetic order, and made weak magnets' moments several times too large. Its competing phases and elements may have used any of our builds. Put on one zero, their energies agreed within 0.13 meV per atom in nine of ten, but about one magnetic run in fifty ended in another state."}, "notes": ["The moments are spins alone, and a site's is that within a sphere whose radius is about 0.4 of its atom's shortest bond.", "A label such as Ti1 counts that element's sites, in the structure's order.", "r²SCAN can give a metal moments that are too large, or that the real one lacks, and can choose the wrong order."], "caution": "Some of these results are doubtful; see the notes after them.", "values": {"magnetic_order": "antiferromagnetic", "kind_of_order_is_decided_in_this_method": true, "net_moment_μB_per_formula_unit": 0.0, "site_moments_μB": {"Ti1": [1.14, -1.14], "Ti2": [0.21, -0.21]}, "list_of_orders": [{"order": "the ground state's order (spins opposed in none of the Ti1–Ti1 pairs at 4.08 Å, all at 4.13 Å and all at 6.31 Å)", "energy_meV_per_magnetic_atom": -46}, {"order": "spins opposed in all of the Ti1–Ti1 pairs at 4.08 Å, none at 4.13 Å and half at 6.31 Å", "energy_meV_per_magnetic_atom": -31}, {"order": "spins opposed in none of the Ti1–Ti1 pairs at 4.08 Å, all at 4.13 Å and none at 6.31 Å", "energy_meV_per_magnetic_atom": -22}, {"order": "parallel spins", "energy_meV_per_magnetic_atom": 0}]}, "structure": {"cell": {"a": 4.077, "b": 11.905, "c": 4.14}, "sites": [["Ti", "2a", 0, 0, 0], ["Ti", "4i", 0, 0.3302, 0], ["Ti", "4j", 0, 0.1673, 0.5], ["Zn", "2c", 0.5, 0, 0.5]], "relaxed_in": "r²SCAN", "starting_structure": "a calculated one from the Alexandria database"}, "ground_state": {"method": "r²SCAN", "program": "dft", "energy_above_hull_meV_per_atom": 23}, "notes_on_the_results": {"notes": ["By their coarse meshes of k-points, the list's energies can be several meV off.", "Spins are parallel out to 4.08 Å, and opposed in all of the Ti1–Ti1 pairs at 4.14 Å and in all at 5.81 Å. That leaves out the Ti atoms with smaller moments.", "This is the lowest state found from seven collinear starts. The list's distances and energies, per magnetic atom, are from rougher runs with fewer k-points, on the structure relaxed from parallel spins. With the two compared states relaxed and with the full k-points, this state lies 48 meV per magnetic atom below parallel spins. The list leaves out further states, from +0.8 up. The atoms that count as magnetic here are 1/5 of the Ti."]}}